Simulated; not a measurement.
{"formula": "K4FeO4", "space_group": "P-1", "property": "refractive index and optical absorption", "method": {"name": "r²SCAN+U by independent particles, moved to HSE06's gap, without excitons, local fields, phonons or spin–orbit coupling", "program": "dft", "known_error": "We have no test on magnets, and in our tests on 54 other crystals with direct gaps over 1.2 eV, it missed the refractive index measured below the gap by 3% on average."}, "notes": ["In a magnet one shift for all transitions is crude, and those within an ion's own shell, which colour many such crystals, are missing.", "The onsets share the error of HSE06's gap. In our tests on 44 magnetic insulators of 3d metals, HSE06 missed the measured gap, mostly an edge of absorption, by 0.7 eV on average, and was usually too wide.", "The remaining notes are on the crystal's structure and ground state.", "In our tests on oxides, the gap in r²SCAN with a U missed measured ones by 0.5 eV on average, and was about as often too wide as too narrow.", "r²SCAN+U can choose the wrong magnetic order, or give one to a crystal that really has none."], "values": {"refractive_index_at_long_wavelengths": 1.76, "electronic_permittivity": 3.1, "refractive_index_at_589_nm": 1.85, "refractive_index_at_589_nm_by_polarisation": {"at 38° from c": 1.71, "at 35° from a": 1.92, "at 55° from b": 1.92}, "birefringence_at_long_wavelengths": 0.15, "birefringence_at_589_nm": 0.214, "abbe_number": null, "onset_of_direct_absorption_at_1_per_μm_eV": 2.62, "onset_above_band_gap_eV": 0.03, "onset_of_direct_absorption_at_10_per_μm_eV": 2.76, "direct_absorption_at_589_nm_per_μm": 0, "efficiency_of_an_ideal_solar_cell_0.5_μm_thick_by_direct_absorption_percent": 7.7}, "structure": {"cell": {"a": 6.248, "b": 6.37, "c": 9.216, "alpha": 71.22, "beta": 80.73, "gamma": 72.39}, "sites": [["K", "2i", 0.2052, 0.1834, 0.4844], ["K", "2i", 0.249, 0.4235, 0.0912], ["K", "2i", 0.2657, 0.0426, 0.8656], ["K", "2i", 0.2788, 0.5705, 0.6512], ["Fe", "2i", 0.2459, 0.822, 0.2578], ["O", "2i", 0.0369, 0.0974, 0.2345], ["O", "2i", 0.068, 0.6305, 0.3013], ["O", "2i", 0.435, 0.8346, 0.3814], ["O", "2i", 0.4505, 0.713, 0.1181]], "relaxed_in": "r²SCAN+U (U = 2.5 eV on Fe)", "starting_structure": "a guess, made by putting other elements into another crystal's structure, and relaxing or resizing it with learned potentials"}, "ground_state": {"method": "r²SCAN+U", "program": "dft", "energy_above_hull_meV_per_atom": 0, "magnetic_order": "antiferromagnetic"}, "notes_on_the_results": {"notes": ["Every transition is moved up by 1.28 eV, which makes the least direct gap 2.62 eV, as in HSE06. The band gap in HSE06 is 2.60 eV, and without phonons nothing is absorbed between the two.", "The transition across r²SCAN+U's least direct gap is weak: its Kane energy 2|p|²/m is 0.02 eV, as a mean over polarisations. That is summed over the 2 transitions within about 0.03 eV of the lowest. The first transition at that point whose mean Kane energy is 1 eV or more lies 2.59 eV higher.", "Some polarisation reaches 1 per μm at 2.62 eV, and at 2.80 eV all of them do, a spread of 0.17 eV. The first polarisation lies nearly perpendicular to the bc plane and the last at 32° from c, 86° apart.", "Up to 10 eV, the mean ε₂, smoothed by 0.1 eV, has 6 peaks, of which the lowest in energy and the most prominent are 1.5 at 2.8 eV, 4.0 at 5.0 eV, 2.5 at 6.5 eV and 2.6 at 7.9 eV.", "The mean index rises by 0.1777 from 656 to 486 nm, for an Abbe number of 4.8, which doesn't count, since the crystal absorbs at or near those wavelengths.", "Sunlight (AM1.5G) offers 5.1 mA/cm² above the band gap of 2.60 eV, of which a film 500 nm thick on a mirror, with no reflection at its front, absorbs 3.7. With only the radiative loss of a perfect absorber with that gap, a film's efficiency would be 7.7%."]}, "run_times": {"this_property": ["HSE06 single point with band energies (36 atoms, 18 k-points, bands at 8 k-points, spin-polarised): 1.7 min on 32 vCPUs (Intel Xeon).", "r²SCAN+U single point with independent-particle optics (36 atoms, 72 k-points, 302 bands, k·p interpolation between the k-points, spin-polarised): 1.9 min on 16 vCPUs (AMD EPYC).", "r²SCAN+U single point with independent-particle optics (36 atoms, 72 k-points, 1 k-point for the optics, 69 empty bands, spin-polarised): 2.0 min on 16 vCPUs (Intel Xeon).", "Together these used 2.0 vCPU-hours."]}}